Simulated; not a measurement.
{"series": "The resistivity of foreign atoms on the Co site 4c (number 2) of Co2Si", "what_changes": "the foreign element", "about": "These values are gathered from the members' own records, and the series may have further members that aren't given here. A pair of members is compared in the methods that have both. The methods disagree on it if two put it in opposite orders, each by more than any stated margin, and it's otherwise too close to tell if one is within that margin. Signs are counted likewise. A percentage is null where the mean size is within the margin. Agreement between methods doesn't show that they're right.", "quantities": [{"quantity": "the added resistivity in the dilute limit, in µΩ·cm per at.%, as a mean over directions", "methods_and_checks": ["The cold residual resistivity of a lone relaxed defect, by plane-wave PAW DFT, with no spin–orbit coupling. This method passed its lab check on elemental metals. The main method differed from the measured residual resistivities of 67 solutes and vacancies, in 12 elemental metals, by 30% on average, where our limit for passing is 35%. The 6 vacancies were off by a factor of 1.6 on average (5 too high), and the 12 solutes in cobalt by a factor of 1.6 on average (11 too low). The worst was a magnetic solute, too low by a factor of 4.9 in r²SCAN, but within a quarter in three other functionals. The main method differed from 6 less certain values, among them Ru's only two, by a factor of 2.3 on average. We found no measurement for Rh, Ir or a compound."], "members": [{"member": "H bound to a vacancy on the Co site 4c (number 2)"}, {"member": "B bound to a vacancy on the Co site 4c (number 2)"}, {"member": "C bound to a vacancy on the Co site 4c (number 2)"}, {"member": "N bound to a vacancy on the Co site 4c (number 2)"}, {"member": "O bound to a vacancy on the Co site 4c (number 2)"}, {"member": "F bound to a vacancy on the Co site 4c (number 2)"}, {"member": "Al"}, {"member": "P"}, {"member": "Cl"}, {"member": "Ti"}, {"member": "Ni"}, {"member": "Cu"}, {"member": "Ge"}, {"member": "W"}, {"member": "Pt"}]}]}